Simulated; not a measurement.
{"material": "amorphous SiO₂/largely crystalline HfO₂ with an oxide layer of 75% Na and 25% Dy", "family": "dipole layers between amorphous silica and largely crystalline hafnia", "design": {"dopant": "Na", "codopant": "Dy", "share": 25}, "added_cations_1e14_per_cm2": {"Dy": 1.81, "Na": 5.44}, "method": "Learned potentials made this structure. NEP89 quenched the two films, and PET-MAD relaxed them, and then, with every mass set to 25 u, melted the middle of the stack at 5000 K, held it at 3200 K for 4.5 ps, cooled it to 1400 K in 9 ps and then to 100 K, and relaxed it. r²SCAN in our DFT code at 500 eV (PAW, Γ point, dipole correction) then relaxed it for up to 12 steps, towards 0.12 eV/Å. Atoms tagged 0 stayed where the potentials put them, and those tagged 2 moved as one body. The undoped stacks' and crystalline oxides' values were calculated beforehand in our DFT code, with the same PAW files. A threshold shift is the vacuum step of a blank, which is the same stack with a layer of HfO₂, less this stack's. The learned potential is poor for open 4f shells, so it melted Y in place of Dy, and only the DFT relaxation tells the two apart. There Dy is trivalent, with its 4f electrons held in the core, so their levels are left out of the gap.", "check_against_measurements": "This method missed its check: for six elements, differences between mean shifts were 0.32 V off, where 0.25 was allowed and predicting no change gives 0.44. That supports a large change's direction, and not its size. The other quantities are unchecked. Measured with Dy alone, in other stacks: about −0.25 V from a 1 nm cap, of which an unknown share reached the interface (Van Elshocht et al., Journal of Vacuum Science and Technology B 27, 209, 2009). No measured shift was compared for Na.", "limits": "There is no silicon channel, gate metal or fixed charge, and the layer was put at the interface by hand. The potentials have no explicit long-range electrostatics. PET-MAD's energies favour large dipoles more than r²SCAN's do, so it probably exaggerates differences between layers. The slab's free faces can set its gap. The melt's height is fixed by an assumed volume for each oxide, which the added thickness mostly repeats.", "note": "This is one small glass. Its step scatters from glass to glass by 0.6 to 1.2 V, depending on the layer, so only the mean of many is a prediction. A state's shares are as our DFT code divides it among the atoms, and another division would give other shares.", "caution": "Some of these results are doubtful; see the notes after them.", "zero_of_the_shifts": "The blank only adds HfO₂ to HfO₂, which should shift nothing, yet its vacuum step lies 0.26 ± 0.05 V from that of the stack with no layer, for an unknown cause. So the zero of these shifts is unsure by about that much, and those from the blank were mostly more negative than the measured ones.", "threshold_shift_of_all_cells_V": {"mean": -1.34, "standard_error": 0.082, "cells": 127, "mean_from_the_stack_with_no_layer": -1.087}, "r2SCAN": {"vacuum_step_hafnia_less_silica_eV": -0.331, "slab_gap_eV": 4.252, "highest_filled_state_shares": {"O": 0.94, "Si": 0.01, "Hf": 0.03, "Dy": 0.02, "Na": 0.01}, "lowest_empty_state_shares": {"O": 0.63, "Si": 0.18, "Hf": 0.03, "Dy": 0.01, "Na": 0.15}, "threshold_shift_V": -1.258, "largest_force_left_eV_per_angstrom": 1.174, "dopants": {"Dy": {"effective_coordination_number": 4.69, "oxygen_bond_angstrom": 2.201, "share_of_its_oxygens_on_Si": 0.44, "share_of_its_oxygens_on_Hf": 0.78}, "Na": {"effective_coordination_number": 4.06, "oxygen_bond_angstrom": 2.398, "share_of_its_oxygens_on_Si": 0.67, "share_of_its_oxygens_on_Hf": 0.48}}, "Si_O_Si_bridges": 45, "oxygens_on_one_Si": 8, "O_O_bonds": 0}, "structure_from_the_learned_potentials": {"cell_angstrom": [10.5, 10.5, 28.0], "elements": "O Si O O Si O O O O O O O Si Si O O Si Si O O Si O O O O O O Si Si O Si Si O Si Si Si O Si O O O Si Si O O O O O Si Si O O Si Si O O O O O O Si O O O O Si O O O O Si O O O O Hf O O Hf O O O O O O O Hf O O O O O O Hf O O O O Hf O O O Hf Hf O O Hf Hf O O O O O O O O Hf O Hf O Hf Hf O Hf O Hf O Hf O Hf Hf O Hf O O Hf O Hf Hf O O Hf O Hf Dy O Na Na Na O Na O Dy O Na Na O O", "tags": "11101010001001110000010010011111101100010101111100010010000101001011001012222211221111222121212211221211112221111112122212222121211121212221121111111111111111", "positions_angstrom": [[2.43, 6.503, 9.408], [0.764, 8.584, 13.879], [10.167, 2.42, 10.911], [10.174, 3.996, 5.04], [6.434, 1.377, 11.551], [6.128, 1.006, 5.518], [5.749, 1.471, 10.026], [4.032, 7.667, 8.141], [0.287, 7.834, 7.355], [8.171, 8.088, 7.705], [5.468, 0.204, 12.109], [9.475, 1.37, 5.431], [5.433, 10.312, 6.412], [2.945, 4.961, 9.27], [9.751, 8.34, 9.698], [10.364, 0.092, 10.466], [9.619, 8.668, 8.105], [2.504, 10.096, 6.673], [2.319, 4.42, 5.418], [2.261, 8.677, 5.871], [0.765, 8.012, 5.811], [7.015, 6.814, 9.85], [1.303, 0.606, 6.3], [10.314, 9.224, 5.2], [0.087, 8.785, 12.356], [5.412, 8.695, 6.094], [7.575, 3.194, 5.342], [3.561, 7.622, 13.714], [4.945, 9.186, 11.75], [4.236, 4.882, 10.321], [7.055, 6.876, 11.506], [9.166, 1.195, 10.543], [10.03, 4.526, 9.693], [4.936, 7.294, 6.837], [4.483, 5.272, 11.906], [0.459, 3.874, 10.823], [6.409, 2.52, 7.644], [6.594, 1.3, 8.705], [6.242, 6.45, 7.284], [1.916, 3.81, 9.973], [8.523, 5.543, 8.263], [0.276, 9.03, 10.766], [10.264, 0.127, 6.084], [8.189, 1.351, 9.215], [0.474, 4.585, 12.23], [1.308, 9.946, 14.513], [6.117, 5.577, 11.947], [6.291, 8.272, 11.928], [9.132, 2.937, 5.748], [0.816, 5.0, 5.672], [6.099, 10.469, 7.895], [3.814, 6.635, 12.424], [6.217, 2.586, 6.019], [9.75, 4.507, 8.137], [1.944, 7.466, 13.836], [9.269, 3.171, 7.352], [0.504, 5.069, 7.27], [4.152, 6.164, 5.96], [0.719, 6.55, 5.108], [4.223, 8.86, 10.348], [3.755, 4.588, 6.191], [4.312, 7.376, 15.096], [2.544, 9.824, 8.266], [3.454, 4.271, 7.755], [1.781, 8.746, 10.355], [7.463, 6.754, 8.277], [4.227, 4.144, 12.995], [8.007, 0.775, 11.642], [3.888, 0.28, 6.271], [4.923, 3.544, 5.692], [3.011, 8.26, 9.304], [9.679, 10.195, 7.547], [1.527, 1.096, 17.583], [2.716, 2.413, 20.94], [10.491, 2.405, 21.135], [4.121, 7.654, 21.43], [2.749, 0.656, 22.891], [8.0, 0.656, 22.892], [10.324, 4.441, 17.452], [6.329, 9.015, 17.871], [10.484, 5.901, 21.139], [7.994, 4.155, 22.906], [8.11, 4.043, 14.177], [6.736, 3.936, 18.633], [1.301, 8.66, 16.846], [3.602, 5.769, 17.133], [9.367, 4.152, 21.431], [2.744, 4.153, 22.901], [0.31, 0.65, 22.95], [0.328, 5.278, 15.669], [2.708, 5.899, 20.943], [6.224, 1.838, 14.317], [7.958, 5.899, 20.945], [7.743, 5.813, 18.84], [7.967, 2.415, 20.945], [10.491, 9.399, 21.132], [9.259, 0.666, 19.272], [3.704, 7.568, 19.013], [1.458, 2.404, 22.523], [7.997, 7.652, 22.896], [1.556, 3.924, 18.313], [5.556, 7.659, 22.96], [4.703, 7.772, 17.197], [0.424, 10.43, 16.346], [4.267, 2.39, 17.381], [9.185, 4.238, 19.286], [4.12, 4.156, 21.43], [6.709, 2.407, 22.527], [5.237, 9.404, 21.139], [6.719, 0.64, 19.342], [9.473, 0.488, 15.1], [8.816, 5.917, 17.175], [9.343, 9.238, 17.213], [3.888, 4.196, 19.292], [6.508, 2.92, 11.869], [0.306, 7.653, 22.955], [5.125, 4.352, 17.48], [5.56, 0.656, 22.953], [9.372, 7.65, 21.428], [5.553, 4.155, 22.959], [8.046, 9.514, 18.83], [4.126, 0.657, 21.427], [2.745, 7.652, 22.898], [6.704, 5.904, 22.531], [5.242, 2.408, 21.138], [7.998, 2.262, 18.769], [5.234, 5.907, 21.144], [5.342, 0.505, 17.862], [2.715, 9.403, 20.942], [2.556, 5.814, 18.831], [10.264, 7.446, 16.796], [9.315, 2.75, 17.149], [1.457, 9.4, 22.523], [6.944, 1.557, 17.093], [7.967, 9.403, 20.943], [2.735, 2.28, 18.687], [0.303, 4.151, 22.957], [9.377, 0.652, 21.425], [6.707, 9.404, 22.525], [3.904, 0.687, 19.314], [10.05, 7.801, 14.685], [1.453, 5.899, 22.527], [8.729, 7.626, 19.302], [6.127, 3.686, 13.804], [8.173, 2.06, 15.384], [3.96, 9.062, 13.054], [4.276, 0.296, 14.627], [2.365, 9.489, 18.728], [8.39, 9.32, 13.395], [4.208, 9.714, 16.78], [2.925, 5.082, 15.043], [8.408, 6.759, 12.311], [9.665, 5.508, 13.726], [0.735, 6.366, 18.23], [6.447, 4.165, 9.893], [1.936, 1.092, 9.594], [6.049, 6.298, 17.853], [5.469, 4.343, 15.568]]}, "structure_after_r2SCAN": {"cell_angstrom": [10.5, 10.5, 28.0], "elements": "O Si O O Si O O O O O O O Si Si O O Si Si O O Si O O O O O O Si Si O Si Si O Si Si Si O Si O O O Si Si O O O O O Si Si O O Si Si O O O O O O Si O O O O Si O O O O Si O O O O Hf O O Hf O O O O O O O Hf O O O O O O Hf O O O O Hf O O O Hf Hf O O Hf Hf O O O O O O O O Hf O Hf O Hf Hf O Hf O Hf O Hf O Hf Hf O Hf O O Hf O Hf Hf O O Hf O Hf Dy O Na Na Na O Na O Dy O Na Na O O", "tags": "11101010001001110000010010011111101100010101111100010010000101001011001012222211221111222121212211221211112221111112122212222121211121212221121111111111111111", "positions_angstrom": [[2.306, 6.548, 9.281], [0.644, 8.362, 13.905], [10.267, 2.323, 10.778], [10.174, 3.996, 5.04], [6.296, 1.564, 11.631], [6.128, 1.006, 5.518], [5.706, 1.517, 9.974], [4.032, 7.667, 8.141], [0.287, 7.834, 7.355], [8.171, 8.088, 7.705], [5.26, 0.24, 11.874], [9.475, 1.37, 5.431], [5.433, 10.312, 6.412], [2.871, 5.018, 9.169], [9.716, 8.268, 9.68], [10.174, -0.034, 10.688], [9.619, 8.668, 8.105], [2.504, 10.096, 6.673], [2.319, 4.42, 5.418], [2.261, 8.677, 5.871], [0.765, 8.012, 5.811], [6.93, 6.811, 9.808], [1.303, 0.606, 6.3], [10.314, 9.224, 5.2], [0.066, 8.472, 12.348], [5.412, 8.695, 6.094], [7.575, 3.194, 5.342], [3.475, 7.535, 13.502], [4.843, 9.234, 11.658], [4.213, 5.008, 10.125], [6.937, 6.93, 11.444], [9.087, 1.184, 10.588], [10.015, 4.504, 9.689], [4.936, 7.294, 6.837], [4.298, 5.364, 11.704], [0.5, 3.801, 10.731], [6.409, 2.52, 7.644], [6.594, 1.3, 8.705], [6.242, 6.45, 7.284], [1.926, 3.835, 9.872], [8.523, 5.543, 8.263], [0.191, 8.926, 10.802], [10.264, 0.127, 6.084], [8.191, 1.272, 9.197], [0.552, 4.513, 12.131], [1.064, 9.787, 14.502], [5.91, 5.731, 11.96], [6.206, 8.333, 11.86], [9.132, 2.937, 5.748], [0.816, 5.0, 5.672], [6.099, 10.469, 7.895], [3.496, 6.682, 12.106], [6.217, 2.586, 6.019], [9.75, 4.507, 8.137], [1.92, 7.353, 13.945], [9.269, 3.171, 7.352], [0.504, 5.069, 7.27], [4.152, 6.164, 5.96], [0.719, 6.55, 5.108], [4.13, 8.843, 10.279], [3.755, 4.588, 6.191], [4.438, 7.087, 14.683], [2.544, 9.824, 8.266], [3.454, 4.271, 7.755], [1.698, 8.796, 10.309], [7.463, 6.754, 8.277], [4.07, 4.211, 12.762], [7.908, 0.985, 11.697], [3.888, 0.28, 6.271], [4.923, 3.544, 5.692], [2.939, 8.272, 9.251], [9.679, 10.195, 7.547], [1.217, 0.967, 17.162], [2.443, 2.08, 20.402], [10.217, 2.072, 20.597], [3.847, 7.322, 20.892], [2.475, 0.323, 22.353], [7.727, 0.324, 22.354], [10.152, 4.071, 16.888], [5.972, 8.716, 17.41], [10.211, 5.569, 20.601], [7.721, 3.823, 22.368], [8.093, 3.988, 13.801], [6.458, 3.604, 18.153], [0.685, 8.663, 16.858], [3.366, 5.427, 16.577], [9.094, 3.819, 20.893], [2.471, 3.821, 22.363], [0.036, 0.317, 22.412], [0.33, 4.422, 15.11], [2.434, 5.566, 20.405], [6.141, 1.949, 13.381], [7.684, 5.566, 20.407], [7.524, 5.397, 18.29], [7.694, 2.082, 20.407], [10.218, 9.067, 20.594], [8.974, 0.34, 18.719], [3.452, 7.225, 18.528], [1.185, 2.071, 21.985], [7.724, 7.32, 22.358], [1.285, 3.642, 17.964], [5.282, 7.326, 22.422], [4.488, 7.457, 16.749], [-0.127, 10.378, 16.134], [3.962, 2.08, 16.79], [8.899, 3.854, 18.75], [3.847, 3.823, 20.892], [6.436, 2.075, 21.989], [4.964, 9.071, 20.601], [6.408, 0.388, 18.782], [9.149, 0.286, 14.592], [8.633, 5.525, 16.605], [8.692, 9.128, 16.647], [3.659, 3.872, 18.769], [6.487, 3.193, 11.412], [0.032, 7.32, 22.417], [4.88, 4.033, 16.97], [5.287, 0.323, 22.415], [9.099, 7.318, 20.89], [5.28, 3.823, 22.421], [7.636, 9.274, 18.354], [3.853, 0.325, 20.889], [2.472, 7.32, 22.36], [6.431, 5.572, 21.993], [4.968, 2.076, 20.6], [7.738, 1.958, 18.207], [4.96, 5.574, 20.606], [5.03, 0.228, 17.288], [2.441, 9.07, 20.404], [2.309, 5.487, 18.303], [9.741, 7.368, 16.8], [9.13, 2.304, 16.651], [1.184, 9.067, 21.985], [6.653, 1.265, 16.491], [7.693, 9.07, 20.405], [2.494, 2.023, 18.216], [0.03, 3.818, 22.419], [9.104, 0.319, 20.887], [6.434, 9.072, 21.987], [3.662, 0.404, 18.781], [9.956, 7.483, 14.644], [1.18, 5.567, 21.989], [8.557, 7.322, 18.611], [6.16, 3.967, 13.281], [7.898, 1.909, 14.807], [3.815, 9.029, 12.945], [3.202, 0.238, 14.49], [2.218, 9.246, 18.22], [8.258, 9.001, 13.335], [3.839, 9.379, 16.334], [2.469, 4.777, 14.443], [8.271, 6.752, 12.25], [9.649, 5.389, 13.524], [0.492, 6.017, 17.691], [6.204, 4.146, 9.423], [1.989, 0.774, 9.909], [5.839, 5.97, 17.372], [5.603, 3.913, 15.2]]}, "notes_on_the_results": {"known_limit": "Where our DFT code holds a lanthanide's 4f shell in the core, it uses pslibrary's PAW files with an added f projector. That projector was set by agreement with VASP, so a repeat in VASP isn't wholly independent. "}, "run_times": ["melt and quench of 2 cells with the learned potential PET-MAD, 64 runs (158 atoms): 2,603 to 5,170 s each on 4 vCPUs (AMD EPYC, Intel Xeon).", "r²SCAN relaxation in our DFT code, 127 runs (158 atoms): 119 to 779 s each on 16 vCPUs (AMD EPYC, Intel Xeon).", "HSE06 single point in our DFT code, 4 runs (158 atoms): 431 to 1,361 s each on 16 vCPUs (AMD EPYC, Intel Xeon)."]}